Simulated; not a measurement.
{"formula": "BaSrBiInO6", "space_group": "F-43m", "property": "elastic stiffness", "method": {"name": "r²SCAN, from the stresses under small strains with the atoms relaxed, at 0 K", "program": "dft", "known_error": "In our tests of r²SCAN on semiconductors and insulators without moments, the bulk modulus was typically 6% from the measured one (167 crystals), and the shear modulus 4%, mostly too high (57). The strained cells have tetrahedra with Blöchl's correction."}, "notes": ["The values leave out spin–orbit coupling.", "The remaining notes are on the crystal's structure and ground state.", "The gap of an oxide of Zn, Cd, In or tetravalent Sn in r²SCAN is often half the real one."], "caution": "Some of these results are doubtful; see the notes after them.", "values": {"bulk_modulus_GPa": null, "shear_modulus_GPa": null, "young_modulus_GPa": null, "poisson_ratio": null, "elastically_stable": null, "elastic_constants_GPa": null, "density_g_per_cm3": 7.23}, "structure": {"cell": {"a": 8.398}, "sites": [["Ba", "4a", 0, 0, 0], ["Sr", "4b", 0.5, 0.5, 0.5], ["Bi", "4c", 0.25, 0.25, 0.25], ["In", "4d", 0.75, 0.75, 0.75], ["O", "24g", 0.0028, 0.25, 0.25]], "relaxed_in": "r²SCAN", "starting_structure": "a calculated one from the Materials Project"}, "ground_state": {"method": "r²SCAN", "program": "dft", "energy_above_hull_meV_per_atom": 46, "magnetic_order": "none"}, "notes_on_the_results": {"notes": ["A strain of about 1% moves atoms by up to 0.20 Å, too far for the stresses to be taken as linear in it, so there are no reliable elastic constants. The crystal is very soft along that motion, or unstable. Atoms of the site Sr move furthest, one of them roughly along b, under the strain ε₂ = +1%, ε₅ = +1.5%.", "A linear fit to the stresses all the same gives, in GPa, C₁₁ = 229, C₁₂ = 63.9, C₄₄ = 61.7 (atoms relaxed under strains of about 1%). Hill's mean of those gives a bulk modulus of 119 GPa and a shear modulus of 69.4 GPa. These numbers may be far off, and don't count as results.", "The remaining notes are on the crystal's structure and ground state.", "Another structure of this formula, one from the Materials Project in space group P4_2/nnm, lies 33 meV per atom below the crystal."]}, "run_times": {"this_property": ["r²SCAN relaxation in a fixed cell for the elastic constants, 2 runs (10 atoms, 12×12×12 k-mesh, 8 steps): 2.1 to 3.3 min each on 4 vCPUs."]}}